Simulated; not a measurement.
{"formula": "Ni3PoO6", "space_group": "R3", "property": "Bader charges", "method": {"name": "r²SCAN+U (U = 2.4 eV on Ni), with Bader's analysis of the density", "program": "our DFT code", "known_error": "In our tests on over 100 crystals, our DFT code's and VASP's mean charges of an element differed by 0.01 e in the median, and by about 0.3 e at most, in perchlorates, where our DFT code's match a calculation with all the electrons."}, "notes": ["Sites are numbered by element in the order of the structure's list, and are given only where an element's atoms differ by 0.05 e or more.", "A Bader charge is not an oxidation state: in a salt it's usually smaller, and in an alloy it also counts how the atoms share the space.", "Our own script averages the atoms' charges, and gives any maximum of the density on a bond between two like atoms of a non-metal or metalloid to those atoms.", "The values leave out spin–orbit coupling.", "The remaining notes are on the crystal's structure and ground state.", "Nearly all the compounds of Po from which the hull is built are copies of like elements' compounds, so a missing competing phase is likelier than usual.", "Without spin–orbit coupling, the gap in r²SCAN+U of a compound of Pb, Bi or Po can be far wider than the real one, as it is in PbTe and Bi₂Te₃.", "r²SCAN+U can choose the wrong magnetic order, or give one to a crystal that really has none."], "structure": {"cell": {"a": 5.201, "c": 14.006}, "sites": [["Ni", "3a", 0, 0, 0], ["Ni", "3a", 0, 0, 0.2039], ["Ni", "3a", 0, 0, 0.4985], ["Po", "3a", 0, 0, 0.7001], ["O", "9b", 0.0305, 0.6643, 0.7668], ["O", "9b", 0.0289, 0.3657, 0.267]], "relaxed_in": "r²SCAN+U (U = 2.4 eV on Ni)", "starting_structure": "a guess, made by putting other elements into another crystal's structure, with its cell estimated from like compounds, by learned potentials and a fit to DFT's volumes"}, "values": {"mean_charges_e": {"Ni": 1.36, "Po": 2.87, "O": -1.16}, "charges_of_unlike_sites_e": {"Ni1": 1.33, "Ni2": 1.39, "Ni3": 1.34}, "mean_basin_volumes_Å3": {"Ni": 8.9, "Po": 12.3, "O": 11.7}}, "ground_state": {"method": "r²SCAN+U", "program": "our DFT code", "energy_above_hull_meV_per_atom": 34, "magnetic_order": "ferrimagnetic"}, "run_times": {"this_property": ["Our DFT code, r²SCAN+U single point with Bader charges (10 atoms, 7×7×7 k-mesh, spin-polarised): 1.9 min on 4 vCPUs (Intel Xeon)."]}}